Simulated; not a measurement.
{"step": "Co(CO)3(NO)* → Co(CO)3* + NO*", "covered_by": "Cl*, 9 in the cell, or 8.1 a nm²", "face": "CoSi₂(111)", "about": "Part of a network of reactions for the thermal atomic layer deposition of CoSi2 on itself. The slab was cut from the crystal at rev-vdW-DF2's lattice (a = 5.349 Å), and is 10.7 Å thick, with its lowest 50% of atoms held and Si outermost. In rev-vdW-DF2 it had the lowest surface energy of 18 endings of 9 low-index faces that aren't polar, each in its smallest cell, at chemical potentials midway between those of the film's equilibria with its two neighbouring solids. In rev-vdW-DF2's tests of this slab with Cl, CO and an adatom, a finer k-mesh than the energies' moved an energy of adsorption by up to 0.02 eV (1.6%), a wider cell (where the site was the same) by 0.01 eV (1.2%), and more held layers by 0.09 eV (7.5%), where the percentages are of those energies' mean size.", "method": "Plane-wave PAW DFT in our DFT code. rev-vdW-DF2 made the structures and vibrations, from starts that learned potentials proposed, and r²SCAN+rVV10, optB88-vdW and RPBE are single points on those structures. optB88-vdW is close kin to rev-vdW-DF2, so their agreement shows little. RPBE has no dispersion, so it binds large fragments too weakly, to the slab and to each other. A star marks what is adsorbed. Energies are electronic, with no zero-point energy unless they say so. PET-MAD ran with D3 dispersion. The slab is Co36Si72, with its lowest 54 atoms held, in a cell of 1.12 nm² by 32.5 Å, with a dipole correction. Its k-mesh is 2×2 shifted for structures and 3×3 shifted for energies, which are extrapolated from a Gaussian smearing of 0.2 eV. Each energy had a search for lower electronic states. rev-vdW-DF2's also tested for a magnet, and the other methods have spin only where it found one. In a bond or a structure the slab's atoms are marked (s) and the layer's (l), and z is from the slab's highest atom under the layer alone. Atoms count as bonded within 1.22 times the sum of their covalent radii plus 0.1 Å, and hollows of different stacking aren't told apart. Wavenumbers are with the slab held still, so by the reduced mass the stretch of a bond to one of its atoms is too low, by up to about half where that atom is much the lighter. The layer is held still too, so the stretch of a heavy atom's bond to one of its light atoms can be several times too low. The layer's copies are spectators, and whatever the equation names is added to them. Every structure has that same count, which stay whole on the slab but are arranged anew, and its energy is taken against the layer alone, as its own search arranged it, which needn't be the lowest way. What is added can squeeze the spectators into the rest of a small cell, which can cost more than on a wide face at this coverage. Only a metal atom that is added, bare or in a complex, may bond to spectators, and not if one of its ligands is their like. Any other bond to one counts as another species, and so as another step. Whether such a layer would form, or last at a process's temperature, isn't tested here. Each reactant and product is at its lowest found, in a cell of its own with the whole layer. But Co(CO)3(NO)* was sought by landing the free molecule, so a lower form may lie behind a barrier. A path may pass through such a form, and the values still count from the given one.", "the_layer_alone_in_rev-vdW-DF2": {"copies_by_their_bonds": {"Cl to 1 Si": 9}, "it_rebuilds_the_face": "It moves atoms of the slab by up to about 0.9 Å."}, "search": "The learned potential PET-MAD began 18 scans and 40 guesses with the bonds half made, tried tops in 32 further arrangements of the spectators, and refined the lowest. DFT tried 2 of its lowest paths, and a lower one may exist. Moves between sites, of the spectators too, are taken to be faster than the step.", "known_errors": ["Against 15 barriers of small molecules on Ru, Rh, Ir and NiAl, derived from measurements (three are those of functionals that match molecular beams, one of them RPBE), the mean absolute error was 0.41 eV (46% of the mean size) in rev-vdW-DF2, 0.50 (55%) in r²SCAN+rVV10, 0.35 (39%) in optB88-vdW and 0.16 (18%) in RPBE. On average rev-vdW-DF2 put the 7 from the gas 0.56 eV (77%) too low, the 5 splittings on the surface 0.29 eV (31%) too low and the 3 recombinations 0.28 eV (22%) too high. In rev-vdW-DF2, 29 differences between them of over 0.2 eV (0.87 on average) were 58% off, and 86% had the right sign. So rev-vdW-DF2 missed our pass mark (0.2 eV and 25%, with differences under 50% off and 85% right in sign). RPBE met it. Trends between faces are barely tested. No measured case had a halogen, a precursor or a large ligand, or was on Mo or a silicide.", "In all 26 whole reactions that were checked against tabulated enthalpies (of metal halides, carbonyls and RuO₄), all four methods put the way from the gaseous precursor to the film too far uphill, by a mean 1.6 to 1.9 eV a molecule (47% to 57% of the mean size). Their spread doesn't show this error, and how it's shared among the steps is unknown.", "That check is of clean faces. Among spectators only two values were checked, water's binding among O on Ru and CO's barrier to burning among O on Rh (with 0.44 of a layer, against the measured 0.5), and the mean absolute error was 0.18 eV (20% of the mean size) in rev-vdW-DF2, 0.33 (37%) in r²SCAN+rVV10, 0.18 (21%) in optB88-vdW and 0.27 (30%) in RPBE. These are too few for a pass.", "A lower arrangement may exist. A fragment that is no step's reactant has seldom had such a start.", "Of 161 random states and tops on covered faces, a search twice as long from another seed found one lower by over 0.1 eV for 29 (18%), by 1.12 eV at most, and only a higher one for 25. It found one for 1 of the 2 that had none.", "In 14 random cases with no spin in the narrower cells, VASP's r²SCAN+rVV10 gave the saddles' heights over their two ends within 0.008 eV of this program's on average (1.0% of their mean size), and 0.04 eV at worst."], "outcome": "On the lowest proposed path DFT couldn't converge this step's saddle, so the barrier is only an estimate, which may be too high or too low. The top is no stationary point: DFT relaxed it with its reacting coordinates held where PET-MAD's path was highest, and with springs on any other bond within the adsorbate that was about to part. Its distances from the slab were held too, as a first relaxation slid away from that point or was otherwise unsound. ", "in_rev-vdW-DF2": {"apart": {"Co(CO)3(NO)*": "it lies clear of the slab"}, "at_the_top": {"bonds_to_the_slab_Å": "none, and the nearest contact is 4.17 Å", "own_bonds_Å": {"Co1–C2": 1.78, "C2–O3": 1.15, "Co1–C4": 1.78, "C4–O5": 1.15, "Co1–C6": 1.74, "C6–O7": 1.15, "N8–O9": 1.14}, "bader_charge_e": 0.46, "bader_charges_e": {"Co1": 0.71, "C2": 0.96, "O3": -1.09, "C4": 0.94, "O5": -1.09, "C6": 0.96, "O7": -1.09, "N8": 0.51, "O9": -0.36}, "work_function_eV": {"the_layer_alone": 5.96, "with_it": 5.25}, "moment_of_the_cell_μB": 0.82, "wavenumbers_cm-1": "13i 30 37 45 53 63 71 79 83 89 96 106 138 163 321 365 378 443 457 464 505 561 583 1811 1991 1996 2049", "to_the_nearest_spectators_Å": ["Co1–Cl(l) 2.29", "N8–Cl(l) 2.78", "O9–Cl(l) 3.12"], "structure_Å": "Co1 0.00 0.00 4.06; C2 -1.71 0.34 4.43; O3 -2.78 0.55 4.80; C4 1.33 -1.07 4.58; O5 2.12 -1.78 5.02; C6 0.56 1.38 4.95; O7 0.92 2.29 5.56; N8 4.24 0.58 4.33; O9 3.66 1.56 4.30; Cl(l) -0.36 -1.19 2.14; Cl(l) 3.56 -0.88 2.06; Cl(l) 5.53 2.56 2.03"}}, "notes": ["The clean face's top is no saddle.", "In RPBE the reactant lies above the free molecule at this structure, so barriers and rates from that state mean little there."], "notes_on_the_results": {"doubts": ["Co(CO)3(NO)*, with the layer, moves an atom of the slab by about 0.93 Å, so it doesn't simply lie on the face as that was cut.", "The top, with the layer, moves an atom of the slab by about 0.92 Å, so it doesn't simply lie on the face as that was cut."]}, "run_times": ["a search for a fragment's layers with the learned potential PET-MAD (126 atoms): 2,509 s on 16 vCPUs (AMD EPYC).", "anneals by molecular dynamics, and relaxations with a learned potential, and not DFT (117 atoms): 111 s on one shared H100.", "relaxations with a learned potential, and not DFT (117 atoms): 1 s on one shared H100.", "rev-vdW-DF2 relaxation of a slab in our DFT code, 2 runs (117 atoms): 76 to 165 s each on 16 vCPUs (AMD EPYC).", "rev-vdW-DF2 single point on a slab in our DFT code, with a search for lower electronic states, 3 runs (117 atoms): 26 to 644 s each on 16 vCPUs (AMD EPYC, Intel Xeon).", "a search for a fragment's poses with the learned potential PET-MAD (117 atoms): 1,436 s on 16 vCPUs (AMD EPYC).", "a search for a step's saddles with the learned potential PET-MAD, 2 runs (117 to 126 atoms): 4,778 to 7,549 s each on 16 vCPUs (AMD EPYC, Intel Xeon).", "a search for a fragment's poses among spectators with the learned potential PET-MAD (126 atoms): 828 s on 16 vCPUs (Intel Xeon).", "rev-vdW-DF2 search for a saddle and its ends in our DFT code, with the learned potential PET-MAD choosing the steps, 2 runs (126 atoms): 6,770 to 20,680 s each on 16 vCPUs (Intel Xeon).", "r²SCAN+rVV10 single point on a slab in our DFT code, with a search for lower electronic states (117 atoms): 589 s on 16 vCPUs (Intel Xeon).", "optB88-vdW single point on a slab in our DFT code, with a search for lower electronic states (117 atoms): 54 s on 16 vCPUs (AMD EPYC).", "RPBE single point on a slab in our DFT code, with a search for lower electronic states (117 atoms): 59 s on 16 vCPUs (AMD EPYC).", "rev-vdW-DF2 relaxation of a held top in our DFT code, with the learned potential PET-MAD choosing the steps (126 atoms): 357 s on 16 vCPUs (Intel Xeon).", "rev-vdW-DF2 single point on a slab in our DFT code, with a search for lower electronic states (126 atoms): 307 s on 32 vCPUs (AMD EPYC).", "r²SCAN+rVV10 single point on a slab in our DFT code, with a search for lower electronic states (126 atoms): 725 s on 32 vCPUs (Intel Xeon).", "optB88-vdW single point on a slab in our DFT code, with a search for lower electronic states (126 atoms): 324 s on 32 vCPUs (AMD EPYC).", "RPBE single point on a slab in our DFT code, with a search for lower electronic states (126 atoms): 281 s on 32 vCPUs (AMD EPYC).", "rev-vdW-DF2 force constants of an adsorbate by finite differences in our DFT code, 2 runs (126 atoms): 949 to 1,215 s each on 16 vCPUs (AMD EPYC)."]}